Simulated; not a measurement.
{"reaction": "MoBr5 → MoBr4 + Br", "what": "Loss of Br from molybdenum pentabromide as a radical, in the gas", "about": "Each species is calculated as one uncharged molecule in vacuum, in its lowest form found, whatever its form in a real solid, liquid or vapour. Molecules are chosen to fill series, and some have never been made.", "series": ["Loss of Br from MBr5 as a radical, in the gas", "Loss of X from MoX5 as a radical, in the gas", "Loss of Br from MoBrₙ as a radical, in the gas"], "method": {"program": "The DFT code, in Gaussian basis sets, with all electrons and scalar relativity (X2C).", "structures": "Shapes, conformers and spins were searched with the learned potential OrbMol-v2. The lowest few of each spin were then relaxed in PBE0-D3(BJ), which also gave the harmonic vibrations. That used x2c-TZVPPall on C and H, and the energies' basis on other atoms.", "energies": "Single points on those structures, each with a search for lower electronic states, in x2c-TZVPPall (quadruple zeta from K on) with added diffuse functions, and with no counterpoise correction. Open shells are unrestricted, and so is a singlet where that lowers it. Each species has the spin that is lowest in ωB97M-V, which is the main method. ωB97M(2) is a double hybrid. Its second-order term can fail badly for a partly filled d shell, above all in the first row.", "CCSD(T)": "On restricted Hartree–Fock orbitals, in x2c-TZVPPall, plus MP2's change on going to x2c-QZVPPall with added diffuse functions. Hf to Hg instead have cc-pwCVTZ-PP and cc-pwCVQZ-PP, with core potentials. The valence is correlated, with any shells just under it, and the rest is frozen. It isn't extrapolated to a complete basis.", "thermal_terms": "An ideal gas at 1 bar, of rigid rotors with PBE0-D3(BJ)'s unscaled harmonic vibrations. The entropy of modes under about 100 cm⁻¹ is damped by Grimme's formula. Only one conformer counts, so entropies and free energies of floppy molecules are rough. All the methods share these terms, and the spin–orbit shift.", "charges_and_bond_orders": "Intrinsic charges and spin populations come from the DFT code's own form of intrinsic atomic orbitals, and bond orders are Wiberg–Mayer indices in similar orbitals.", "spin_orbit_coupling": "Its shift is that of self-consistent two-component PBE0, in a triple-zeta basis with spin–orbit core potentials on heavy atoms. A light degenerate radical has its first-order lowering instead, and a free F, Cl or Br atom has its hydride's shift plus that lowering (an atom's from the DFT code's built-in PBE atom)."}, "check_against_measurements": "On 30 measured transition metals' bond enthalpies (nearly all to F, Cl or methyl, and none of them to Zr or Hf), ωB97M-V is off by a mean of 18 kJ/mol (4.8%), and passes the marks that were set beforehand. Its changes between like molecules are 23% off, and 47 of the 49 clear ones have the right sign. The other methods' mean errors are PBE0-D3(BJ) 3.7%, r²SCAN-D4 6.2%, ωB97M(2) 5.3%, CCSD(T) 3.8% on 25. CCSD(T)'s leaves out 1 case with a free Cu atom or opposed spins, withheld by a rule made after this check showed that such values can be far off.", "check_of_the_search": "Of 139 random reactions that were searched again, with 2.5 times the effort and other random starts, 0 of 263 species and 2 of 32 saddles came out over 4 kJ/mol lower. The largest fall in a barrier was 41 kJ/mol (13%). The reaction enthalpies moved by a mean of 0.1 kJ/mol (0.04%). That leaves out 1 whose repeat hadn't ended.", "doubts": ["Some of these results are doubtful; see the notes after them."], "products_less_reactants": {"enthalpy_at_298_K_kJ_per_mol": {"ωB97M-V": 92.2, "PBE0-D3(BJ)": 122.0, "r²SCAN-D4": 138.3, "ωB97M(2)": 132.4, "CCSD(T)": 121.8}, "agreement": "The 5 values agree on its sign. They span 46 kJ/mol, or 50% of ωB97M-V's.", "its_parts_kJ_per_mol": {"ωB97M-V electronic energy": 107.0, "spin–orbit shift": -13.2, "PBE0-D3(BJ) zero-point energy": -3.0, "heating to 298 K": 1.4}, "PBE0-D3(BJ)_entropy_at_298_K_J_per_mol_K": 121, "ωB97M-V_Gibbs_energy_at_1_bar_kJ_per_mol": {"298 K": 56, "500 K": 32, "700 K": 9}, "D3(BJ)_dispersion's_part_of_PBE0's_value_kJ_per_mol": 13.7}, "the_broken_bond_in_PBE0-D3(BJ)": {"ligand": "Br", "distances_Å": {"Mo–Br": 2.433}, "bond_order": 0.94, "relaxed_force_constant_N_per_m": 154, "ligand's_intrinsic_charge_e": -0.24, "ligand's_Bader_charge_e": -0.38, "electronic_energy_to_part_the_unrelaxed_fragments_kJ_per_mol": 208, "their_relaxation_afterwards_kJ_per_mol": {"the rest": -71, "the ligand": 0}}, "ceilings_on_the_rate": {"method": "A rough ceiling, as no path was searched: the equilibrium constant, times the rate at which the two products would rejoin if every collision of hard spheres 5 Å across did so, and at most kT/h. A barrier to rejoining, a change of spin or the need to line up makes the real rate lower, perhaps by powers of ten. It's the forward rate alone, in the high-pressure limit, so a small molecule at a reactor's pressure can be far slower, and a surface far faster. The rates aren't checked against measurements, and an error of 10 kJ/mol changes one 8-fold at 300 °C. The methods share their entropies, whose error can be tenfold too, and isn't in the spread.", "200 °C": {"log10_of_the_rate_per_s": {"ωB97M-V": 5.8, "PBE0-D3(BJ)": 2.5, "r²SCAN-D4": 0.7, "ωB97M(2)": 1.3, "CCSD(T)": 2.5}, "spread_across_methods_in_powers_of_ten": 5.1, "in_ωB97M-V": {"set_by": "the products' parting", "ΔH_kJ_per_mol": 92, "log10_of_the_prefactor_of_exp(−ΔH/RT)_per_s": 15.9}}, "300 °C": {"log10_of_the_rate_per_s": {"ωB97M-V": 7.5, "PBE0-D3(BJ)": 4.8, "r²SCAN-D4": 3.3, "ωB97M(2)": 3.8, "CCSD(T)": 4.8}, "spread_across_methods_in_powers_of_ten": 4.2, "in_ωB97M-V": {"set_by": "the products' parting", "ΔH_kJ_per_mol": 91, "log10_of_the_prefactor_of_exp(−ΔH/RT)_per_s": 15.8}}, "400 °C": {"log10_of_the_rate_per_s": {"ωB97M-V": 8.7, "PBE0-D3(BJ)": 6.3, "r²SCAN-D4": 5.1, "ωB97M(2)": 5.5, "CCSD(T)": 6.4}, "spread_across_methods_in_powers_of_ten": 3.6, "in_ωB97M-V": {"set_by": "the products' parting", "ΔH_kJ_per_mol": 91, "log10_of_the_prefactor_of_exp(−ΔH/RT)_per_s": 15.7}}}, "species": [{"species": "MoBr5", "name": "molybdenum pentabromide", "formula": "Br5Mo", "spin": "doublet", "⟨S²⟩_in_ωB97M-V": 0.764, "starts_relaxed": {"by the learned potential": 16, "by DFT, until clearly higher": 6}, "in_PBE0-D3(BJ)": {"bonds_to_the_centre": [{"ligand": "Br", "count": 2, "distances_Å": {"Mo–Br": 2.409}, "bond_order": 0.98, "relaxed_force_constant_N_per_m": 129, "ligand's_intrinsic_charge_e": -0.2}, {"ligand": "Br", "count": 2, "distances_Å": {"Mo–Br": 2.433}, "bond_order": 0.94, "relaxed_force_constant_N_per_m": 154, "ligand's_intrinsic_charge_e": -0.24}, {"ligand": "Br", "count": 1, "distances_Å": {"Mo–Br": 2.328}, "bond_order": 1.15, "relaxed_force_constant_N_per_m": 170, "ligand's_intrinsic_charge_e": -0.09}], "angles_degrees": {"Br–Mo–Br": [86, 100, 113, 133, 159]}, "centre's_charge_e": {"intrinsic": 0.98, "Bader": 1.75}, "centre's_intrinsic_spin_population": 0.98, "dipole_moment_D": 1.7, "highest_filled_level_eV": -7.49, "orbital_gap_eV": 2.5, "zero_point_energy_kJ_per_mol": 12.1, "entropy_at_298_K_J_per_mol_K": 459, "strongest_harmonic_infrared_bands_[cm⁻¹,km/mol]": [[298, 101], [312, 59], [342, 52]], "atoms_Å": "Mo 0.000 0.000 0.000; Br 0.300 1.377 -1.954; Br 2.429 -0.115 0.079; Br -2.238 0.948 0.110; Br -0.508 -2.216 -0.501; Br 0.117 0.443 2.365"}}, {"species": "MoBr4", "name": "molybdenum tetrabromide", "formula": "Br4Mo", "spin": "triplet", "⟨S²⟩_in_ωB97M-V": 2.015, "spins_tried": ["singlet", "triplet"], "electronic_energies_of_other_low_spins_over_this_one_kJ_per_mol": {"broken-symmetry singlet (a mixture of spins, with ⟨S²⟩ = 1.00 in ωB97M-V)": {"ωB97M-V": 30.6, "PBE0-D3(BJ)": 33.8, "r²SCAN-D4": 39.0, "ωB97M(2)": 29.9}}, "starts_relaxed": {"by the learned potential": 22, "by DFT, until clearly higher": 10}, "in_PBE0-D3(BJ)": {"bonds_to_the_centre": [{"ligand": "Br", "count": 4, "distances_Å": {"Mo–Br": 2.37}, "bond_order": 1.05, "relaxed_force_constant_N_per_m": 237, "ligand's_intrinsic_charge_e": -0.24}], "angles_degrees": {"Br–Mo–Br": [109, 110]}, "centre's_charge_e": {"intrinsic": 0.96, "Bader": 1.61}, "centre's_intrinsic_spin_population": 1.75, "dipole_moment_D": 0.0, "highest_filled_level_eV": -7.07, "orbital_gap_eV": 3.52, "zero_point_energy_kJ_per_mol": 9.1, "entropy_at_298_K_J_per_mol_K": 406, "strongest_harmonic_infrared_bands_[cm⁻¹,km/mol]": [[323, 175]], "atoms_Å": "Mo 0.000 0.000 0.000; Br -0.160 1.932 -1.363; Br -1.254 0.328 1.984; Br 2.271 -0.388 0.557; Br -0.852 -1.872 -1.177"}}, {"species": "Br", "name": "bromine atom", "formula": "Br", "smiles": "[Br]", "spin": "doublet", "⟨S²⟩_in_ωB97M-V": 0.752}], "notes_on_the_results": {"doubts": ["ωB97M-V's reaction energy is 30 kJ/mol below CCSD(T)'s 137 (both electronic), so the main value is unsure."]}, "run_times": ["search over shapes, conformers and spins, with the learned potential OrbMol-v2, 2 runs (5 to 6 atoms): 15 to 19 s each on 4 vCPUs (AMD EPYC).", "PBE0-D3(BJ) relaxations and vibrations, in the DFT code, 2 runs (5 to 6 atoms): 3,345 to 3,394 s each on 8 vCPUs (AMD EPYC).", "single points in four functionals, with PBE0's charges and bond orders, in the DFT code, 3 runs (5 to 6 atoms): 172 to 280 s each on 8 vCPUs (AMD EPYC).", "PBE0-D3(BJ) relaxations and vibrations, in the DFT code (1 atoms): 7 s on 4 vCPUs (Intel Xeon).", "single points in four functionals, with PBE0's charges and bond orders, in the DFT code (1 atoms): 12 s on 4 vCPUs (Intel Xeon).", "PBE0 single points without and with spin–orbit coupling, in the DFT code, 3 runs (2 to 6 atoms): 3 to 238 s each on 4 vCPUs (AMD EPYC).", "CCSD(T) in a triple-zeta basis, and MP2 in a quadruple-zeta one, in the DFT code (6 atoms): 124 s on one H200.", "CCSD(T) in a triple-zeta basis, and MP2 in a quadruple-zeta one, in the DFT code (5 atoms): 861 s on 16 vCPUs (AMD EPYC).", "CCSD(T) in a triple-zeta basis, and MP2 in a quadruple-zeta one, in the DFT code (1 atoms): 4 s on 4 vCPUs (AMD EPYC).", "PBE0-D3(BJ) single points of the two unrelaxed fragments, in the DFT code (5 atoms): 46 s on 4 vCPUs (AMD EPYC)."]}